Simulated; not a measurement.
{"formula": "K2NdP2S7", "space_group": "P2_1/c", "property": "surface energy and band edges", "of": {"face": "(0 0 1)", "termination": "S, with S at 0.34 Å and K at 0.93 Å beneath it as cut"}, "method": {"name": "r²SCAN+rVV10 on a slab, with HSE06 for the band edges that are marked so", "program": "our DFT code", "known_error": "In our tests on ten faces, ionisation energies were on average 0.4 eV off in HSE06 and 0.8 in r²SCAN, and up to 1.1 and 1.7 too low (MgO), and seven faces' affinities 0.3 and 0.4 eV off on average, and up to 0.9 and 1.2; the surface energy is untested."}, "notes": ["The band edges are the crystal's own, and leave out the face's states in the gap.", "The cut breaks 6.6 K–S (3.21 to 3.33 Å) and 6.6 Nd–S (2.88 to 2.99 Å) bonds per nm², for the two new faces together.", "The band edges leave out the 4f levels of Nd, which may really lie in the gap and set the ionisation energy or the affinity.", "The slab is bare and stoichiometric. A learned potential (PET-OMat) chose its cut and starting positions, from which r²SCAN+rVV10 relaxed it, with its middle held. A reconstruction may have been missed.", "The remaining notes are on the crystal's structure and ground state.", "Nd is calculated as trivalent, with its 4f electrons held in the core, so their moment and levels are left out. Its PAW file is pslibrary's, regenerated with an added f projector that was set by agreement with VASP.", "The gap in r²SCAN+rVV10 is usually too narrow, but the 4f levels that are left out, above all Pr's and Tb's, can really lie inside a wide gap, and make the real one narrower still."], "caution": "The crystal's structure or ground state is in some doubt; see the notes after the results.", "structure": {"cell": {"a": 8.94, "b": 6.816, "c": 20.722, "beta": 107.63}, "sites": [["K", "4e", 0.1599, 0.0277, 0.3092], ["K", "4e", 0.2497, 0.5068, 0.4918], ["Nd", "4e", 0.339, 0.0295, 0.6506], ["P", "4e", 0.0411, 0.0081, 0.455], ["P", "4e", 0.4283, 0.5137, 0.3315], ["S", "4e", 0.041, 0.2396, 0.5991], ["S", "4e", 0.0688, 0.7439, 0.0986], ["S", "4e", 0.2111, 0.0112, 0.7622], ["S", "4e", 0.2745, 0.0302, 0.4936], ["S", "4e", 0.4131, 0.072, 0.2204], ["S", "4e", 0.4345, 0.7446, 0.394], ["S", "4e", 0.4803, 0.2273, 0.8918]], "relaxed_in": "r²SCAN+rVV10", "starting_structure": "a measured one from the Crystallography Open Database", "slab": {"atoms": 96, "thickness_A": 39.5, "surface_cell": {"a": 6.82, "b": 8.94, "gamma": 90.0}}}, "values": {"surface_energy_J_per_m2": 0.51, "ionisation_energy_eV": 6.25, "electron_affinity_eV": 3.66, "ionisation_energy_hse06_eV": 6.69, "electron_affinity_hse06_eV": 3.39, "gap_at_face_eV": 2.17, "filled_surface_states_above_valence_top_eV": 0.42, "tensile_surface_stress_averaged_over_directions_N_per_m": 0.1, "outer_atoms_move_out_from_slab_middle_A": {"S": 0.1}}, "ground_state": {"method": "r²SCAN+rVV10", "program": "our DFT code", "energy_above_hull_meV_per_atom": 0, "magnetic_order_without_4f_moments": "none"}, "notes_on_the_results": {"notes": ["Another cut of this face gives 0.62 J/m².", "The remaining notes are on the crystal's structure and ground state.", "Learned potentials relaxed some other structures of this formula and put them higher, and DFT didn't calculate them, so one may still be lower."]}, "run_times": {"this_property": ["The learned potential PET-OMat, first guess at the structure, which DFT may not use (48 atoms): 11 s on 4 vCPUs (AMD EPYC).", "The learned potential PET-OMat, screening and relaxations of candidate slabs, 4 runs: from 2.1 min (at most 128 atoms, 1 face) to 14 min (at most 128 atoms, 12 faces) on 16 vCPUs, summing to 23 min.", "Our DFT code, r²SCAN+rVV10 relaxation in a fixed cell, 12 runs (cell with vacuum): from 45 s (48 atoms, 6 k-points, 8 steps) to 14 min (144 atoms, 12 k-points, 8 steps) on 16 vCPUs (Intel Xeon), summing to 40 min.", "Our DFT code, r²SCAN+rVV10 single point, 20 runs: from 11 s (48 atoms, 18 k-points) to 6.4 min (144 atoms, 16 k-points, cell with vacuum) on 16 vCPUs, summing to 23 min.", "Our DFT code, r²SCAN+rVV10 single point with band energies, 5 runs: from 8 s (48 atoms, 9 k-points, bands at 1 k-point) to 6.1 min (144 atoms, 3 k-points, bands at 10 k-points, cell with vacuum) on 16 vCPUs (Intel Xeon), summing to 13 min.", "Our DFT code, HSE06 single point with band energies (48 atoms, 4 k-points, bands at 2 k-points): 3.9 min on 32 vCPUs (Intel Xeon).", "Our DFT code, HSE06 single point, 3 runs (96 atoms, cell with vacuum): from 1.7 h (2 k-points) to 3.4 h (3 k-points) on 32 vCPUs (Intel Xeon), summing to 7.1 h.", "Our DFT code, HSE06 single point, 2 runs (48 atoms, cell with vacuum): 21 min (4 k-points) and 28 min (9 k-points) on 16 vCPUs (Intel Xeon).", "Together these used 268 vCPU-hours.", "These runs were for 5 cuts of its faces together."]}}